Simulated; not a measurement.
{"formula": "Y5Te4S", "space_group": "I4/mmm", "property": "relaxed structure and formation energy", "method": {"name": "r²SCAN+rVV10", "program": "dft"}, "notes": ["A learned potential took the relaxation's first steps, and DFT finished it. No distortion of lower symmetry was looked for, except any that an order of spins or orbitals brings, so the crystal may be unstable against one.", "The values with spin–orbit coupling rest on a further run, with no atom moved. All the others leave it out.", "The hull is built from a list of measured and predicted phases of these elements, in the same method. Most of those were relaxed by a learned potential and then loosely by DFT, which in a few left the potential's cell as it was.", "In our tests the cohesive energies of 22 transition metals missed by 0.4 eV per atom on average, and a compound carries its elements' errors in proportion.", "The states at the Fermi level are averaged over about 0.1 eV.", "A label such as Y1 counts that element's sites, in the structure's order.", "The formation energy is relative to hcp Y (ferromagnetic in r²SCAN+rVV10, unlike the real metal; the moments lower that metal by about 40 meV per Y atom), trigonal Te and orthorhombic S₈.", "Our list of phases has no other structure of this formula, so none was compared."], "values": {"formation_energy_eV_per_atom": -1.674, "energy_above_hull_meV_per_atom": 66, "cohesive_energy_eV_per_atom": 5.15, "band_gap_eV": 0.0, "states_at_fermi_level_per_eV_per_atom": 0.4, "unenhanced_sommerfeld_coefficient_mJ_per_K2_per_mol_of_atoms": 0.94, "density_g_per_cm3": 5.97, "volume_Å3_per_atom": 27.44, "magnetic_order": "none", "formation_energy_with_spin_orbit_eV_per_atom": -1.667, "band_gap_with_spin_orbit_eV": 0.0, "states_at_fermi_level_with_spin_orbit_per_eV_per_atom": 0.4, "dimensions_of_bonding": 3, "is_polar": false, "nearest_neighbours_Å": {"Y–S": 2.62, "Y–Te": 3.01}, "neighbours": {"Y1": "4 S at 2.96 Å and 2 Te at 3.18 Å [YS₄Te₂ octahedron]", "Y2": "6 Te (4 at 3.05, 1 at 3.09 and 1 at 3.46 Å) and 4 Y at 3.79 Å [YTe₆ octahedron, uneven bonds, angles 76 to 104°]", "Y3": "1 S at 2.62 Å and 5 Te (4 at 3.01 and 1 at 3.29 Å) [YSTe₅ octahedron, angles 79 to 101°]", "Te1": "6 Y (4 at 3.01, 1 at 3.18 and 1 at 3.46 Å)", "Te2": "6 Y (4 at 3.05, 1 at 3.09 and 1 at 3.29 Å)", "S": "6 Y (2 at 2.62 and 4 at 2.96 Å, the nearest two 180° apart)"}, "lowest_mixture_of_other_formulas": [{"formula": "YTe", "space_group": "P6_3/mmc", "share_of_atoms": 0.6, "formation_energy_eV_per_atom": -1.578, "structure_is_by_analogy": true}, {"formula": "Y2TeS", "space_group": "P6_3/mmc", "share_of_atoms": 0.4, "formation_energy_eV_per_atom": -1.982, "structure_is_by_analogy": true}], "energy_above_that_mixture_meV_per_atom": 66}, "structure": {"cell": {"a": 4.188, "c": 31.279}, "sites": [["Y", "2a", 0, 0, 0], ["Y", "4e", 0, 0, 0.2123], ["Y", "4e", 0, 0, 0.4164], ["Te", "4e", 0, 0, 0.1015], ["Te", "4e", 0, 0, 0.3111], ["S", "2b", 0, 0, 0.5]], "relaxed_in": "r²SCAN+rVV10", "before_relaxation": {"source": "a calculated one from the Alexandria database", "space_group": "I4/mmm", "cell": {"a": 4.201, "c": 31.692}, "sites": [["Y", "2a", 0, 0, 0], ["Y", "4e", 0, 0, 0.2132], ["Y", "4e", 0, 0, 0.4172], ["Te", "4e", 0, 0, 0.1013], ["Te", "4e", 0, 0, 0.3114], ["S", "2b", 0, 0, 0.5]]}}, "notes_on_the_results": {"notes": ["Through its 2 Te and 4 S, Y1 shares edges with 12 Y, and corners with 6 Y (Y–S/Te–Y 180°). Through its 6 Te, Y2 shares edges with 12 Y, and corners with 6 Y (Y–Te–Y 152 to 180°). Through its 5 Te and 1 S, Y3 shares edges with 12 Y, and corners with 6 Y (Y–S/Te–Y 159 to 180°).", "The YTe in the mixture lies 35 meV per atom below a measured form, which is in space group Fm-3m (COD 9008769).", "No lower state came from starting with parallel or opposed spins."], "on_the_method": {"known_error": "On compounds with a large volume per atom in our tests, it missed measured formation enthalpies by 0.06 eV per atom and volumes by 1.7% on average. Its competing phases and elements may have used any of our builds. Put on one zero, their energies agreed within 0.13 meV per atom in nine of ten, but about one magnetic run in fifty ended in another state."}}, "run_times": {"relaxation_and_ground_state": ["The learned potential PET-MAD, first guess at the structure, which DFT may not use (10 atoms): 11 s on 4 vCPUs (AMD EPYC).", "r²SCAN+rVV10 single point, 9 runs (10 atoms): from 12 s (144 k-points, light settings) to 31 s (144 k-points, spin-polarised, light settings) on 4 vCPUs (AMD EPYC), summing to 3.0 min.", "r²SCAN+rVV10 single point, 3 runs (20 atoms, spin-polarised, light settings): from 17 s (72 k-points) to 29 s (100 k-points) on 16 vCPUs (AMD EPYC), summing to 64 s.", "r²SCAN+rVV10 relaxation (10 atoms, 243 k-points, 6 steps): 12 s on 16 vCPUs (AMD EPYC).", "r²SCAN+rVV10 single point with band energies (10 atoms, 200 k-points, bands at 106 k-points): 14 s on 16 vCPUs (AMD EPYC).", "r²SCAN+rVV10 single point with density of states (10 atoms, 81 k-points, 648-point k-mesh for the density of states): 10 s on 16 vCPUs (AMD EPYC).", "r²SCAN+rVV10+SOC single point with density of states (10 atoms, 81 k-points, 648-point k-mesh for the density of states): 28 s on 16 vCPUs (AMD EPYC).", "Together these used 47 vCPU-minutes."]}}